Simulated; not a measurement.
{"formula": "GdIrGe", "space_group": "Pnma", "property": "orbital make-up of the electronic states", "method": {"name": "r²SCAN, with Löwdin's projections of the states", "program": "our DFT code", "known_error": "In our tests on 61 crystals, our DFT code and VASP agreed within 0.05 eV on a centre and 1 point on a share nine times in ten, but another choice of orbitals often changes a share by 10 to 60% of itself, and typically moves a centre by 0.1 eV, or by 0.3 for an early metal's d and 0.7 for a metal's p."}, "notes": ["Our DFT code projects the states on free atoms' orbitals, made orthogonal by Löwdin's method, and our own script averages over energy, so counts and shares are approximate.", "A shell's centre is the mean energy of the middle 80% of its filled states, over all its element's atoms, and its marks are the means around their 10% and 90% points. Its count includes its share of the bonds, so a formally empty shell has one too.", "r²SCAN puts Gd's filled 4f states about 3 eV too high, and its empty ones too low.", "Energies are from the Fermi level, and states are counted down to −12 eV, or −17 for Gd 5d, Ge 4s and Ge 4p. A shell may have gaps between its marks, so its centre is a mean and needn't be a level. Weight in a distant band can pull a mark far out, and the centre too.", "Densities of states are of both spins, and are converged to about 5%, except beside narrow peaks and in dips. Those at the Fermi level are averaged over about 0.1 eV, so beside a steep edge they take in its tail.", "The rest of the states lies in shells that aren't named, such as most elements' outer s, or in no orbital, as between the atoms. Most metals' empty p shells aren't projected on, so their neighbours' counts and shares take in part of that weight.", "The d shell of Gd is wide enough to take in part of the neighbours' states, so its weight in the filled states and at the Fermi level can be too high.", "These states are calculated without spin–orbit coupling, which would split Gd 4f and Ir 5d.", "The remaining notes are on the crystal's structure and ground state.", "r²SCAN can choose the wrong magnetic order in a metal."], "values": {"filled_shells": {"Gd 5d": {"electrons_per_atom": 2.2, "centre_eV": -2.77, "lower_mark_eV": -7.7, "upper_mark_eV": -0.5}, "Gd 4f": {"electrons_per_atom": 7.1, "centre_eV": -4.99, "lower_mark_eV": -5.1, "upper_mark_eV": -4.8}, "Ir 5d": {"electrons_per_atom": 8.0, "centre_eV": -2.85, "lower_mark_eV": -4.7, "upper_mark_eV": -1.2}, "Ge 4s": {"electrons_per_atom": 1.3, "centre_eV": -9.37, "lower_mark_eV": -10.3, "upper_mark_eV": -4.7}, "Ge 4p": {"electrons_per_atom": 2.8, "centre_eV": -3.55, "lower_mark_eV": -5.6, "upper_mark_eV": -0.7}}, "states_at_the_fermi_level_per_eV_per_atom": 0.39, "mean_states_per_eV_per_atom_in_ranges_from_the_fermi_level": {"−1.5 to 0 eV": 0.59, "−0.3 to 0 eV": 0.44, "0 to 0.3 eV": 0.38, "0 to 1.5 eV": 0.49}, "shares_at_the_fermi_level_percent": {"Gd 5d": 35, "Ir 5d": 31, "Ge 4p": 21, "Ge 4s": 3, "Gd 4f": 3, "the rest": 8}, "states_at_the_fermi_level_per_eV_per_atom_of_its_element": {"Gd 5d": 0.41, "Gd 4f": 0.029, "Ir 5d": 0.36, "Ge 4s": 0.031, "Ge 4p": 0.25}}, "structure": {"cell": {"a": 6.979, "b": 4.344, "c": 7.538}, "sites": [["Gd", "4c", 0.0015, 0.25, 0.1912], ["Ir", "4c", 0.3413, 0.25, 0.9314], ["Ge", "4c", 0.2032, 0.25, 0.607]], "relaxed_in": "r²SCAN", "starting_structure": "a calculated one from the Materials Project"}, "ground_state": {"method": "r²SCAN", "program": "our DFT code", "energy_above_hull_meV_per_atom": 0, "magnetic_order": "antiferromagnetic"}, "notes_on_the_results": {"notes": ["Within 1.5 eV of the Fermi level the density of states, per eV and atom and averaged over about 0.1 eV, is highest (0.80) at −0.90 eV. Within 1.5 eV of the Fermi level it is lowest (0.33) at +1.45 eV."]}, "run_times": {"this_property": ["Our DFT code, r²SCAN single point with density of states (24 atoms, 100 k-points, 720-point k-mesh for the density of states, spin-polarised): 4.2 min on 16 vCPUs (AMD EPYC)."]}}